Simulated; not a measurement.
{"formula": "Sr2Cu2ZnAl", "space_group": "Ibam", "property": "electric field gradients and quadrupole couplings", "method": {"name": "r²SCAN", "program": "dft", "known_error": "In our tests on 74 crystals, 83 quadrupole couplings of various elements lay typically 10% from the measured ones, and within 25% four times in five, though small ones can be far off."}, "caution": "Some of these results are doubtful; see the notes after them.", "structure": {"cell": {"a": 6.063, "b": 15.742, "c": 6.022}, "sites": [["Sr", "8j", 0.2447, 0.1614, 0], ["Cu", "8j", 0.2445, 0.4153, 0], ["Zn", "4a", 0, 0, 0.25], ["Al", "4b", 0.5, 0, 0.25]], "relaxed_in": "r²SCAN", "starting_structure": "a calculated one from the Alexandria database"}, "values": {"sites": null}, "ground_state": {"method": "r²SCAN", "program": "dft", "energy_above_hull_meV_per_atom": 92, "magnetic_order": "none"}, "notes_on_the_results": {"notes": ["The gradients are for atoms at rest. Vzz is the tensor's principal value of largest size, in 10²¹ V/m², and η its asymmetry. C_Q is the size of eQVzz/h, for ⁶³Cu, which has spin 3/2 and Q = −220 mb (Stone, IAEA, INDC(NDS)-0833, 2021). None is given as a value, since a gradient at Cu didn't settle.", "The gradient at Cu didn't settle, since its Vzz of about +0.14 changes by 0.09 on a coarser mesh of k-points.", "Vzz at other sites: Sr +2.60, Zn −1.26, Al −0.66 (with η = 0.83, so of unsure sign).", "At another element's site that isn't called unsure, a coarser mesh of k-points may change the gradient by up to a quarter, or by 0.04 × 10²¹ V/m² where it is small."]}, "run_times": {"this_property": ["r²SCAN single point with electric field gradients, 2 runs (12 atoms): 15 s (320 k-points) and 23 s (768 k-points) on 16 vCPUs (AMD EPYC)."]}}